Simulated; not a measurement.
{"formula": "BaRhPuS3", "space_group": "Cmcm", "property": "relaxed structure and formation energy", "method": {"name": "r²SCAN", "program": "dft", "known_error": "On compounds of Pa to Cm in our tests, with or without rVV10, it missed over 50 measured formation enthalpies by 0.07 to 0.08 eV per atom and 147 volumes by 2.2% on average."}, "notes": ["A learned potential took the relaxation's first steps, and DFT finished it. No distortion of lower symmetry was looked for, except any that an order of spins or orbitals brings, so the crystal may be unstable against one.", "The values with spin–orbit coupling rest on a further run, with no atom moved and the spins started along c. All the others leave it out. With Pa to Cm we haven't tested the coupling's effect on the formation energy against measurement, and it can differ much between functionals and between programs.", "The hull is built from a list of measured and predicted phases of these elements, in the same method. Most of those were relaxed by a learned potential and then loosely by DFT, which in a few left the potential's cell as it was.", "In our tests the cohesive energies of 22 transition metals missed by 0.4 eV per atom on average, and a compound carries its elements' errors in proportion.", "In our tests the cohesive energies of Th to Cm missed by up to 1 eV per atom.", "The density takes Pu's mass number as 244.", "The states at the Fermi level are averaged over about 0.1 eV.", "A label such as S1 counts that element's sites, in the structure's order.", "The formation energy is relative to bcc Ba, fcc Rh, distorted δ-Pu (not its usual form, antiferromagnetic in r²SCAN, unlike the real metal) and orthorhombic S₈.", "Our list of phases has no other structure of this formula, so none was compared.", "A partly filled 5f shell has several states in r²SCAN, and a calculation can end in one that is up to 0.1 eV per atom above the lowest, with another gap and another ranking of the magnetic orders. In our tests, r²SCAN's volumes for metals with moments on plutonium ran from 6% too small to 10% too large.", "The moments on plutonium are the spins alone, without the orbital moment, which opposes the spin and is usually as large or larger. The real moments on plutonium, and their order, may be quite different, and in many such metals they vanish. With five 5f electrons plutonium's real moment is about 1 μB at most, and with six it is zero, so a larger spin here doesn't mean a larger real moment.", "Plutonium has no stable isotope, so this crystal is radioactive.", "r²SCAN can give a metal moments that are too large, or that the real one lacks, and can choose the wrong order."], "caution": "Some of these results are doubtful; see the notes after them.", "structure": {"cell": {"a": 3.886, "b": 14.009, "c": 10.168}, "sites": [["Ba", "4c", 0, 0.2567, 0.25], ["Rh", "4c", 0, 0.526, 0.25], ["Pu", "4a", 0, 0, 0], ["S", "4c", 0, 0.9321, 0.25], ["S", "8f", 0, 0.3652, 0.5624]], "relaxed_in": "r²SCAN", "before_relaxation": {"source": "a calculated one from the Alexandria database", "space_group": "Cmcm", "cell": {"a": 3.952, "b": 13.779, "c": 10.22}, "sites": [["Ba", "4c", 0, 0.2565, 0.25], ["Rh", "4c", 0, 0.5278, 0.25], ["Pu", "4a", 0, 0, 0], ["S", "4c", 0, 0.9349, 0.25], ["S", "8f", 0, 0.3675, 0.5593]]}}, "values": {"formation_energy_eV_per_atom": -1.76, "energy_above_hull_meV_per_atom": 68, "cohesive_energy_eV_per_atom": 5.02, "band_gap_eV": 0.0, "states_at_fermi_level_per_eV_per_atom": 0.26, "unenhanced_sommerfeld_coefficient_mJ_per_K2_per_mol_of_atoms": 0.61, "density_g_per_cm3": 6.97, "volume_Å3_per_atom": 23.06, "magnetic_order": "antiferromagnetic", "kind_of_order_is_decided_in_this_method": false, "net_moment_μB_per_formula_unit": 0.0, "formation_energy_with_spin_orbit_eV_per_atom": -1.758, "band_gap_with_spin_orbit_eV": 0.0, "states_at_fermi_level_with_spin_orbit_per_eV_per_atom": 0.28, "dimensions_of_bonding": 3, "is_polar": false, "nearest_neighbours_Å": {"Rh–S": 2.35, "Pu–S": 2.71, "Ba–S": 3.13}, "neighbours": {"Ba": "8 S (2 at 3.13, 4 at 3.21 and 2 at 3.52 Å)", "Rh": "4 S (2 at 2.35 and 2 at 2.44 Å) and 4 Pu at 3.22 Å [RhS₄ tetrahedron, angles 103 to 112°]", "Pu": "6 S (2 at 2.71 and 4 at 2.78 Å) and 4 Rh at 3.22 Å [PuS₆ octahedron]", "S1": "2 Rh at 2.35 Å (112° apart), 2 Pu at 2.71 Å and 2 Ba at 3.13 Å", "S2": "1 Rh at 2.44 Å, 2 Pu at 2.78 Å and 3 Ba (2 at 3.21 and 1 at 3.52 Å)"}, "shortest_distances_of_other_pairs_Å": {"Ba–Rh": 3.77, "Ba–Ba": 3.89, "Rh–Rh": 3.89, "Pu–Pu": 3.89}, "lowest_mixture_of_other_formulas": [{"formula": "BaPu2S4", "space_group": "Pnma", "share_of_atoms": 0.583, "formation_energy_eV_per_atom": -2.272, "structure_is_by_analogy": true}, {"formula": "Rh17S15", "space_group": "Pm-3m", "share_of_atoms": 0.178, "formation_energy_eV_per_atom": -0.553, "structure_is_from": "the Materials Project"}, {"formula": "BaS", "space_group": "Fm-3m", "share_of_atoms": 0.167, "formation_energy_eV_per_atom": -2.428, "structure_is_from": "the Materials Project"}, {"formula": "Rh", "share_of_atoms": 0.072}], "energy_above_that_mixture_meV_per_atom": 68}, "notes_on_the_results": {"notes": ["Through its 8 S, Ba shares faces with 2 Ba, edges with 4 Ba, 3 Rh and 6 Pu, and corners with 4 Rh and 4 Pu. Through its 4 S, Rh shares edges with 3 Ba and 4 Pu, and corners with 4 Ba and 2 Rh (Rh–S–Rh 112°). Through its 6 S, Pu shares edges with 6 Ba, 4 Rh and 2 Pu, and corners with 4 Ba and 2 Pu (Pu–S–Pu 139°).", "The magnetic order is undecided, since the lowest states are too close to rank with confidence.", "Its electrons could fill whole bands, but these overlap the next by at least 0.89 eV. DFT can miss strong correlation in the 5f bands of plutonium, so the real states at the Fermi level may be quite different."]}, "run_times": {"relaxation_and_ground_state": ["The learned potential PET-OMat, first guess at the structure, which DFT may not use (12 atoms): 12 s on 4 vCPUs (AMD EPYC).", "r²SCAN single point, 5 runs (12 atoms, spin-polarised): from 99 s to 3.0 min (both of those: 120 k-points, light settings) on 4 vCPUs (Intel Xeon), summing to 11 min.", "r²SCAN single point, 12 runs (spin-polarised): from 31 s (12 atoms, 120 k-points, light settings) to 3.8 min (24 atoms, 216 k-points) on 16 vCPUs, summing to 13 min.", "r²SCAN relaxation, 3 runs (spin-polarised): from 2.6 min (24 atoms, 216 k-points, 5 steps) to 4.4 min (12 atoms, 432 k-points, 6 steps) on 16 vCPUs, summing to 11 min.", "r²SCAN single point with band energies (24 atoms, 216 k-points, bands at 114 k-points, spin-polarised): 3.6 min on 16 vCPUs (Intel Xeon).", "r²SCAN single point with density of states (24 atoms, 32 k-points, 256-point k-mesh for the density of states, spin-polarised): 76 s on 16 vCPUs (Intel Xeon).", "r²SCAN+SOC single point with density of states (24 atoms, 32 k-points, 256-point k-mesh for the density of states): 45 min on 16 vCPUs (Intel Xeon).", "Together these used 21 vCPU-hours."]}}